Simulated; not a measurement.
{"material": "LaGa₀.₂₅Sc₀.₇₅O₃/SrTiO₃ on SrTiO₃(001)", "family": "junctions of perovskite oxides", "design": {"substrate": "SrTiO3", "face": "001", "first": "LaGa0.25Sc0.75O3", "second": "SrTiO3"}, "junction": "LaGa₀.₂₅Sc₀.₇₅O₃/SrTiO₃ on SrTiO₃(001)", "structure": "perovskite", "substrate": "SrTiO₃", "face": "(001)", "method": {"program": "dft", "version": "0.2.0 for most permittivities and relaxations of superlattices", "settings": "PAW at 520 eV. Each layer is relaxed in r²SCAN as a strained bulk crystal. Its band edges are those of a dielectric-dependent hybrid, which is PBE0 with its share of exact exchange set once to the inverse of the layer's electronic permittivity in r²SCAN. r²SCAN adds the shifts from a finer k-mesh and from spin–orbit coupling. The potentials at the atoms of an r²SCAN superlattice line up the two layers, whose middles are held while the interfaces relax, and the barriers are the mean of its two interfaces'."}, "check_against_measurements": {"summary": "The barrier for holes was compared with five measured junctions (Schafranek et al., 2011; Treske et al., 2015; Baniecki et al., 2017; Kim et al., 2019; Hoffmann et al., 2026), which are too few for a verdict. Two of the five are photoemission values that their authors think 0.3 and 0.4 eV too small, and two more junctions were left out since laboratories disagree. Its mean error was 0.58 eV in a value, more than the measured values' mean size of 0.34 eV, and 0.43 eV in a change between two junctions, which beats predicting no change (0.73 eV) only through one of the five. Two barriers calculated as 1.1 eV were measured as 0.16 and 0.30 eV, and one calculated as −0.54 eV as 0.15 eV. HSE06, which hadn't been chosen beforehand, did better on the same five, with 0.37 eV in a value and 0.16 eV in a change. The barrier for electrons did worse than predicting no change, with a mean error of 1.2 eV on six junctions, whose values were derived from valence offsets and gaps, or from tunnelling fits that their authors call underestimates (Kim et al., 2017 and 2019; Cho et al., 2021). Alloys and the gaps are unchecked.", "properties": {"barrier for holes": {"bar": "missed, with too few cases, an error in a change of 0.43 eV, against a bar of 0.35 and 0.73 for predicting no change, and an error in a value of 0.58 eV, against a bar of 0.17", "least_change_taken_as_resolved": "0.75 eV"}}, "failed": {"barrier for electrons": "an error in a change of 0.83 eV, against a bar of 0.13 and 0.27 for predicting no change"}}, "warnings": "An alloy is one small ordered cell, the interfaces are undoped, and the atoms don't vibrate. Whether a layer could be grown, or would relax its strain, separate or take another structure, is untested. Each bulk layer keeps a centre of inversion, so a ferroelectric is calculated unpolarised. The superlattice's free planes can polarise. In five junctions with a titanate, barring their moves in the plane changed the r²SCAN line-up by up to 0.05 eV. Relaxed in the DFT code's r²SCAN, eleven alloys' lattice constants lay from 0.1% below to 0.8% above the interpolated ones, so an alloy's strains can be out by that much. Two B cations in equal amounts are in rock-salt order, whose gap may be far from a random alloy's. The layers share an AO plane at one interface and a BO₂ plane at the other, and the barriers are the mean of the two. Those planes leave no charge even where the cations' valences differ, so any electron gas is left out.", "definitions": "The barrier for electrons is the second layer's conduction edge less the first's, and that for holes is the first's valence edge less the second's. Of the four methods, the last is the result, and the only one that the check against measurements speaks of. The substrate only sets the lattice in the plane. Strain is positive under tension, against a lattice that in an alloy is interpolated linearly between calculated ones.", "barriers_from_the_first_layer_into_the_second_eV": {"r²SCAN": {"electrons": -2.405, "holes": 0.039}, "HSE06": {"electrons": -2.639, "holes": 0.011}, "dielectric-dependent hybrid": {"electrons": -2.749, "holes": -0.198}, "that hybrid with spin–orbit coupling": {"electrons": -2.764, "holes": -0.194}}, "calculated_alignment": "straddling (type I)", "layers": [{"material": "LaGa₀.₂₅Sc₀.₇₅O₃", "is_an_ordered_model_of_an_alloy": true, "strains_along_the_cell_vectors_in_the_plane_percent": [-2.7, -2.7], "principal_strains_in_the_plane_percent": [-2.7, -2.7], "strain_along_the_growth_percent": 2.57, "mean_bonds_A": {"Ga–O": 1.994, "Sc–O": 2.071}, "mean_B_O_B_angles_degrees": {"in the plane": 150.2, "across the plane": 154.1}, "electronic_permittivity_r2scan": 4.65, "share_of_exact_exchange": 0.215, "orbitals_of_the_edges_r2scan": {"valence": {"O 2p": 0.965, "Sc 3p": 0.006, "La 5p": 0.01, "La 5d": 0.013, "La 4f": 0.006}, "conduction": {"O 2p": 0.043, "Sc 3d": 0.544, "La 5d": 0.144, "La 4f": 0.266}}, "gap_eV": {"r²SCAN": 4.672, "HSE06": 6.013, "dielectric-dependent hybrid": 6.404, "that hybrid with spin–orbit coupling": 6.405}, "structure_before_relaxing_A": {"symbols": ["O", "O", "O", "O", "O", "O", "O", "O", "O", "O", "O", "O", "Ga", "Sc", "Sc", "Sc", "La", "La", "La", "La"], "cell": [[5.524, 0.0, 0.0], [0.0, 5.524, 0.0], [0.0, 0.0, 8.160683]], "positions": [[1.2429, 1.5191, -0.20403], [4.0049, 1.2429, 0.20403], [1.5191, 4.2811, -0.20403], [4.2811, 4.0049, 0.20403], [0.276183, 0.0, 2.040171], [2.485817, 2.762, 2.040171], [1.2429, 1.5191, 4.284371], [4.0049, 1.2429, 3.876312], [1.5191, 4.2811, 4.284371], [4.2811, 4.0049, 3.876312], [-0.276183, 0.0, 6.120512], [3.038183, 2.762, 6.120512], [0.0, 0.0, 0.0], [2.762, 2.762, 0.0], [0.0, 0.0, 4.080341], [2.762, 2.762, 4.080341], [2.762, 0.0, 2.040171], [0.0, 2.762, 2.040171], [2.762, 0.0, 6.120512], [0.0, 2.762, 6.120512]]}, "structure_after_relaxing_A": {"symbols": ["O", "O", "O", "O", "O", "O", "O", "O", "O", "O", "O", "O", "Ga", "Sc", "Sc", "Sc", "La", "La", "La", "La"], "cell": [[5.524, 0.0, 0.0], [0.0, 5.524, 0.0], [0.032349, 0.004628, 8.234646]], "positions": [[1.168551, 1.554651, 7.876806], [3.98898, 1.146023, 0.364974], [1.567369, 4.382605, 7.869672], [4.387798, 3.973977, 0.35784], [0.47666, 0.104376, 2.019419], [2.315481, 2.865012, 2.047647], [1.102831, 1.679006, 4.518462], [3.864344, 1.086456, 3.715265], [1.692005, 4.442173, 4.519381], [4.453518, 3.849622, 3.716184], [5.079689, -0.099748, 6.215227], [3.240868, 2.663617, 6.186999], [-0.0, 0.0, 0.0], [2.762, 2.762, 0.0], [0.016174, 0.002314, 4.117323], [2.778174, 2.764314, 4.117323], [2.829814, -0.176269, 2.026567], [-0.039383, 2.569562, 2.016209], [2.726535, 0.180897, 6.20808], [0.071732, 2.959066, 6.218437]]}}, {"material": "SrTiO₃", "is_an_ordered_model_of_an_alloy": false, "strains_along_the_cell_vectors_in_the_plane_percent": [0.0, 0.0], "principal_strains_in_the_plane_percent": [0.0, 0.0], "strain_along_the_growth_percent": -0.07, "mean_bonds_A": {"Ti–O": 1.955}, "mean_B_O_B_angles_degrees": {"in the plane": 174.8, "across the plane": 172.7}, "electronic_permittivity_r2scan": 5.65, "share_of_exact_exchange": 0.177, "orbitals_of_the_edges_r2scan": {"valence": {"O 2p": 0.995, "Ti 3d": 0.005}, "conduction": {"Ti 3d": 1.0}}, "gap_eV": {"r²SCAN": 2.306, "HSE06": 3.384, "dielectric-dependent hybrid": 3.457, "that hybrid with spin–orbit coupling": 3.447}, "structure_before_relaxing_A": {"symbols": ["O", "O", "O", "O", "O", "O", "O", "O", "O", "O", "O", "O", "Ti", "Ti", "Ti", "Ti", "Sr", "Sr", "Sr", "Sr"], "cell": [[5.524, 0.0, 0.0], [0.0, 5.524, 0.0], [0.0, 0.0, 7.812]], "positions": [[1.2429, 1.5191, -0.195303], [4.0049, 1.2429, 0.195303], [1.5191, 4.2811, -0.195303], [4.2811, 4.0049, 0.195303], [0.276196, 0.0, 1.953], [2.485804, 2.762, 1.953], [1.2429, 1.5191, 4.101303], [4.0049, 1.2429, 3.710697], [1.5191, 4.2811, 4.101303], [4.2811, 4.0049, 3.710697], [-0.276196, 0.0, 5.859], [3.038196, 2.762, 5.859], [0.0, 0.0, 0.0], [2.762, 2.762, 0.0], [0.0, 0.0, 3.906], [2.762, 2.762, 3.906], [2.762, 0.0, 1.953], [0.0, 2.762, 1.953], [2.762, 0.0, 5.859], [0.0, 2.762, 5.859]]}, "structure_after_relaxing_A": {"symbols": ["O", "O", "O", "O", "O", "O", "O", "O", "O", "O", "O", "O", "Ti", "Ti", "Ti", "Ti", "Sr", "Sr", "Sr", "Sr"], "cell": [[5.524, 0.0, 0.0], [0.0, 5.524, 0.0], [0.0, 0.0, 7.806598]], "positions": [[1.380011, 1.382032, 7.718395], [4.142011, 1.379968, 0.088204], [1.381989, 4.144032, 7.718395], [4.143989, 4.141968, 0.088204], [0.123908, 0.000296, 1.95165], [2.638092, 2.762296, 1.95165], [1.380011, 1.382032, 3.991503], [4.142011, 1.379968, 3.815095], [1.381989, 4.144032, 3.991503], [4.143989, 4.141968, 3.815095], [5.400092, -0.000296, 5.854949], [2.885908, 2.761704, 5.854949], [0.0, -0.0, -0.0], [2.762, 2.762, -0.0], [0.0, -0.0, 3.903299], [2.762, 2.762, 3.903299], [2.764419, -0.000317, 1.95165], [-0.002419, 2.761683, 1.95165], [2.759581, 0.000317, 5.854949], [0.002419, 2.762317, 5.854949]]}}], "superlattice": {"thicknesses_A": {"LaGa₀.₂₅Sc₀.₇₅O₃": 22.6, "SrTiO₃": 25.4}, "atoms_held": [1, 3, 6, 8, 11, 14, 17, 20, 23, 26, 29, 31, 34, 36, 39, 42, 45, 48, 51, 53, 56, 59, 63, 66, 70, 73, 76, 79, 82, 85, 89, 92, 95, 98, 102, 105, 108, 111, 115, 118], "structure_before_relaxing_A": {"symbols": ["O", "O", "O", "O", "O", "O", "O", "O", "O", "O", "O", "O", "O", "O", "O", "O", "O", "O", "O", "O", "O", "O", "O", "O", "O", "O", "O", "O", "O", "O", "O", "O", "O", "Ga", "Ga", "Ga", "Sc", "Sc", "Sc", "Sc", "Sc", "Sc", "Sc", "Sc", "La", "La", "La", "La", "La", "La", "La", "La", "La", "La", "La", "O", "O", "O", "O", "O", "O", "O", "O", "O", "O", "O", "O", "O", "O", "O", "O", "O", "O", "O", "O", "O", "O", "O", "O", "O", "O", "O", "O", "O", "O", "O", "O", "O", "O", "O", "O", "O", "O", "O", "Ti", "Ti", "Ti", "Ti", "Ti", "Ti", "Ti", "Ti", "Ti", "Ti", "Ti", "Ti", "Ti", "Sr", "Sr", "Sr", "Sr", "Sr", "Sr", "Sr", "Sr", "Sr", "Sr", "Sr", "Sr", "Sr"], "cell": [[5.524, 0.0, 0.0], [0.0, 5.524, 0.0], [0.08896, 0.012727, 48.01672]], "positions": [[1.225162, 1.56275, 47.65888], [1.168551, 1.554651, 7.876806], [1.2009, 1.559279, 16.111452], [4.021329, 1.150651, 8.59962], [4.053678, 1.155279, 16.834266], [1.62398, 4.390704, 47.651746], [1.567369, 4.382605, 7.869672], [1.599718, 4.387233, 16.104318], [4.420147, 3.978605, 8.592486], [4.452496, 3.983233, 16.827132], [0.47666, 0.104376, 2.019419], [0.509009, 0.109004, 10.254065], [0.541358, 0.113632, 18.488711], [2.315481, 2.865012, 2.047647], [2.34783, 2.86964, 10.282293], [2.380179, 2.874268, 18.516939], [1.102831, 1.679006, 4.518462], [1.13518, 1.683634, 12.753108], [1.167529, 1.688262, 20.987754], [3.864344, 1.086456, 3.715265], [3.896693, 1.091084, 11.949911], [3.929042, 1.095712, 20.184557], [1.692005, 4.442173, 4.519381], [1.724354, 4.446801, 12.754027], [1.756703, 4.451429, 20.988673], [4.453518, 3.849622, 3.716184], [4.485867, 3.85425, 11.95083], [4.518216, 3.858878, 20.185476], [5.079689, 5.424252, 6.215227], [5.112038, 5.42888, 14.449873], [3.240868, 2.663617, 6.186999], [3.273217, 2.668245, 14.421645], [3.305566, 2.672873, 22.656291], [0.0, -0.0, -0.0], [0.032349, 0.004628, 8.234646], [0.064698, 0.009256, 16.469292], [2.794349, 2.766628, 8.234646], [2.826698, 2.771256, 16.469292], [0.016174, 0.002314, 4.117323], [0.048523, 0.006942, 12.351969], [0.080872, 0.01157, 20.586615], [2.778174, 2.764314, 4.117323], [2.810523, 2.768942, 12.351969], [2.842872, 2.77357, 20.586615], [2.829814, 5.347731, 2.026567], [2.862163, 5.352359, 10.261213], [2.894512, 5.356987, 18.495859], [5.484617, 2.569562, 2.016209], [5.516966, 2.57419, 10.250855], [5.549315, 2.578818, 18.485501], [2.726535, 0.180897, 6.20808], [2.758884, 0.185525, 14.442726], [0.071732, 2.959066, 6.218437], [0.104081, 2.963694, 14.453083], [0.13643, 2.968322, 22.687729], [1.468971, 1.394759, 24.508723], [1.468971, 1.394759, 32.315321], [1.468971, 1.394759, 40.121919], [4.230971, 1.392695, 24.68513], [4.230971, 1.392695, 32.491728], [4.230971, 1.392695, 40.298326], [4.142011, 1.379968, 0.088204], [1.470949, 4.156759, 24.508723], [1.470949, 4.156759, 32.315321], [1.470949, 4.156759, 40.121919], [4.232949, 4.154695, 24.68513], [4.232949, 4.154695, 32.491728], [4.232949, 4.154695, 40.298326], [4.143989, 4.141968, 0.088204], [0.212868, 0.013023, 26.548576], [0.212868, 0.013023, 34.355174], [0.212868, 0.013023, 42.161772], [2.727052, 2.775023, 26.548576], [2.727052, 2.775023, 34.355174], [2.727052, 2.775023, 42.161772], [1.468971, 1.394759, 28.588429], [1.468971, 1.394759, 36.395027], [1.468971, 1.394759, 44.201625], [4.230971, 1.392695, 28.412021], [4.230971, 1.392695, 36.218619], [4.230971, 1.392695, 44.025217], [1.470949, 4.156759, 28.588429], [1.470949, 4.156759, 36.395027], [1.470949, 4.156759, 44.201625], [4.232949, 4.154695, 28.412021], [4.232949, 4.154695, 36.218619], [4.232949, 4.154695, 44.025217], [5.489052, 0.012431, 22.645277], [5.489052, 0.012431, 30.451875], [5.489052, 0.012431, 38.258473], [5.489052, 0.012431, 46.065071], [2.974868, 2.774431, 30.451875], [2.974868, 2.774431, 38.258473], [2.974868, 2.774431, 46.065071], [0.08896, 0.012727, 24.596926], [0.08896, 0.012727, 32.403524], [0.08896, 0.012727, 40.210122], [2.85096, 2.774727, 24.596926], [2.85096, 2.774727, 32.403524], [2.85096, 2.774727, 40.210122], [2.762, 2.762, -0.0], [0.08896, 0.012727, 28.500225], [0.08896, 0.012727, 36.306823], [0.08896, 0.012727, 44.113421], [2.85096, 2.774727, 28.500225], [2.85096, 2.774727, 36.306823], [2.85096, 2.774727, 44.113421], [2.853379, 0.01241, 26.548576], [2.853379, 0.01241, 34.355174], [2.853379, 0.01241, 42.161772], [0.086541, 2.77441, 26.548576], [0.086541, 2.77441, 34.355174], [0.086541, 2.77441, 42.161772], [2.848541, 0.013044, 22.645277], [2.848541, 0.013044, 30.451875], [2.848541, 0.013044, 38.258473], [2.848541, 0.013044, 46.065071], [0.091379, 2.775044, 30.451875], [0.091379, 2.775044, 38.258473], [0.091379, 2.775044, 46.065071]]}, "structure_after_relaxing_A": {"symbols": ["O", "O", "O", "O", "O", "O", "O", "O", "O", "O", "O", "O", "O", "O", "O", "O", "O", "O", "O", "O", "O", "O", "O", "O", "O", "O", "O", "O", "O", "O", "O", "O", "O", "Ga", "Ga", "Ga", "Sc", "Sc", "Sc", "Sc", "Sc", "Sc", "Sc", "Sc", "La", "La", "La", "La", "La", "La", "La", "La", "La", "La", "La", "O", "O", "O", "O", "O", "O", "O", "O", "O", "O", "O", "O", "O", "O", "O", "O", "O", "O", "O", "O", "O", "O", "O", "O", "O", "O", "O", "O", "O", "O", "O", "O", "O", "O", "O", "O", "O", "O", "O", "Ti", "Ti", "Ti", "Ti", "Ti", "Ti", "Ti", "Ti", "Ti", "Ti", "Ti", "Ti", "Ti", "Sr", "Sr", "Sr", "Sr", "Sr", "Sr", "Sr", "Sr", "Sr", "Sr", "Sr", "Sr", "Sr"], "cell": [[5.524, 0.0, 0.0], [0.0, 5.524, 0.0], [0.08896, 0.012727, 48.01672]], "positions": [[1.468004, 1.420622, 47.897086], [1.168551, 1.554651, 7.876806], [1.197451, 1.561676, 16.107736], [4.021329, 1.150651, 8.59962], [4.049112, 1.152015, 16.827784], [1.535434, 4.168496, 47.892673], [1.567369, 4.382605, 7.869672], [1.599252, 4.388901, 16.103965], [4.420147, 3.978605, 8.592486], [4.453152, 3.980822, 16.829179], [0.386432, 0.063294, 2.017667], [0.509009, 0.109004, 10.254065], [0.52147, 0.112214, 18.470889], [2.406418, 2.821049, 2.00651], [2.34783, 2.86964, 10.282293], [2.399832, 2.856254, 18.506639], [1.072775, 1.709771, 4.457257], [1.13518, 1.683634, 12.753108], [1.114643, 1.725388, 20.919748], [3.811424, 1.046494, 3.735144], [3.896693, 1.091084, 11.949911], [3.927313, 1.091001, 20.188481], [1.707976, 4.466969, 4.457564], [1.724354, 4.446801, 12.754027], [1.74743, 4.438238, 20.855341], [4.490709, 3.811131, 3.739421], [4.485867, 3.85425, 11.95083], [4.534324, 3.83048, 20.268334], [5.086761, 5.428291, 6.205533], [5.112038, 5.42888, 14.449873], [3.226254, 2.666588, 6.173517], [3.273217, 2.668245, 14.421645], [3.200326, 2.7466, 22.690258], [0.021701, -0.029042, 0.038125], [0.032349, 0.004628, 8.234646], [0.05879, 0.010747, 16.462556], [2.794349, 2.766628, 8.234646], [2.828546, 2.769264, 16.466321], [-0.00564, 0.013371, 4.107368], [0.048523, 0.006942, 12.351969], [0.102897, 0.003621, 20.54154], [2.787648, 2.771321, 4.100445], [2.810523, 2.768942, 12.351969], [2.820611, 2.762985, 20.567284], [2.787653, 5.417383, 1.97184], [2.862163, 5.352359, 10.261213], [2.882425, 5.35551, 18.503092], [5.508741, 2.65158, 1.981222], [5.516966, 2.57419, 10.250855], [5.54806, 2.583556, 18.495348], [2.72285, 0.178677, 6.189322], [2.758884, 0.185525, 14.442726], [0.069009, 2.957981, 6.204427], [0.104081, 2.963694, 14.453083], [0.116411, 2.941775, 22.59643], [1.366682, 1.497501, 24.388825], [1.468971, 1.394759, 32.315321], [1.46732, 1.399209, 40.120819], [4.164723, 1.332844, 24.786531], [4.230971, 1.392695, 32.491728], [4.225218, 1.388156, 40.317292], [4.102918, 1.328387, 0.321295], [1.528496, 4.21441, 24.406984], [1.470949, 4.156759, 32.315321], [1.478894, 4.15732, 40.121115], [4.297044, 4.087404, 24.798182], [4.232949, 4.154695, 32.491728], [4.236498, 4.145518, 40.317442], [4.200891, 4.065271, 0.324813], [0.293503, 0.028539, 26.552193], [0.212868, 0.013023, 34.355174], [0.240456, 0.009206, 42.176943], [2.65475, 2.774285, 26.553326], [2.727052, 2.775023, 34.355174], [2.700067, 2.770391, 42.184588], [1.488573, 1.386784, 28.626926], [1.468971, 1.394759, 36.395027], [1.480631, 1.38728, 44.268468], [4.248019, 1.414776, 28.390519], [4.230971, 1.392695, 36.218619], [4.238774, 1.398212, 44.009827], [1.45933, 4.148537, 28.619896], [1.470949, 4.156759, 36.395027], [1.469651, 4.141856, 44.267683], [4.22215, 4.17728, 28.383442], [4.232949, 4.154695, 36.218619], [4.224045, 4.15665, 44.010168], [5.31409, -0.060575, 22.692899], [5.474318, 0.01492, 30.452144], [5.489052, 0.012431, 38.258473], [5.40439, 0.002865, 46.090584], [2.993973, 2.781435, 30.452566], [2.974868, 2.774431, 38.258473], [3.082178, 2.763848, 46.110644], [0.057763, 0.108028, 24.584669], [0.08896, 0.012727, 32.403524], [0.094041, 0.011639, 40.240136], [2.880719, 2.86244, 24.59645], [2.85096, 2.774727, 32.403524], [2.849541, 2.773458, 40.207536], [2.721927, 2.734524, -0.006312], [0.096374, 0.008407, 28.498228], [0.08896, 0.012727, 36.306823], [0.080601, 0.007935, 44.186345], [2.844366, 2.76891, 28.503114], [2.85096, 2.774727, 36.306823], [2.862204, 2.769152, 44.11087], [2.856688, 0.022771, 26.585697], [2.853379, 0.01241, 34.355174], [2.855905, 0.009017, 42.174564], [0.091181, 2.78595, 26.584482], [0.086541, 2.77441, 34.355174], [0.087643, 2.771655, 42.175549], [2.810222, 0.149273, 22.62108], [2.852016, 0.009016, 30.462925], [2.848541, 0.013044, 38.258473], [2.838758, 0.006152, 46.076521], [0.089685, 2.771636, 30.462164], [0.091379, 2.775044, 38.258473], [0.105885, 2.773764, 46.08499]]}}, "run_times": ["r²SCAN relaxation of a strained layer in the DFT code, 2 runs (20 atoms): 79 to 84 s each on 16 vCPUs (AMD EPYC).", "r²SCAN bands and permittivity of a strained layer in the DFT code (20 atoms): 168 s on 16 vCPUs (Intel Xeon).", "r²SCAN, HSE06, dielectric-dependent hybrid and spin–orbit levels of a strained layer in the DFT code, 2 runs (20 atoms): 81 to 220 s each on 16 vCPUs (AMD EPYC, Intel Xeon).", "r²SCAN relaxation of a strained layer in the DFT code, 2 runs (20 atoms): 23 to 38 s each on 16 vCPUs (AMD EPYC).", "r²SCAN bands and permittivity of a strained layer in the DFT code (20 atoms): 263 s on 16 vCPUs (AMD EPYC).", "r²SCAN relaxation of the superlattice (120 atoms): 272 s on 16 vCPUs (Intel Xeon)."]}